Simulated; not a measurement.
{"formula": "InBO3", "space_group": "R-3c", "property": "relaxed structure and formation energy", "method": {"name": "r²SCAN", "program": "our DFT code", "known_error": "On oxides and halides in our tests, it missed measured formation enthalpies by 0.07 eV per atom and volumes by 1% on average. Its competing phases and elements may have used any of our builds. Put on one zero, their energies agreed within 0.13 meV per atom in nine of ten, but about one magnetic run in fifty ended in another state."}, "notes": ["A learned potential took the relaxation's first steps, and DFT finished it. No distortion of lower symmetry was looked for, except any that an order of spins or orbitals brings, so the crystal may be unstable against one.", "The hull is built from a list of measured and predicted phases of these elements, in the same method. Most of those were relaxed by a learned potential and then loosely by DFT, which in a few left the potential's cell as it was.", "Our list of phases has no other structure of this formula, so none was compared.", "The gap in r²SCAN is typically 20 to 30% too narrow, by our tests."], "values": {"formation_energy_eV_per_atom": -2.287, "energy_above_hull_meV_per_atom": 0, "cohesive_energy_eV_per_atom": 5.71, "band_gap_eV": 3.58, "gap_is_direct": false, "least_direct_gap_eV": 4.04, "density_g_per_cm3": 5.5, "volume_Å3_per_atom": 10.49, "magnetic_order": "none", "dimensions_of_bonding": 3, "is_polar": false, "nearest_neighbours_Å": {"B–O": 1.38, "In–O": 2.17}, "neighbours": {"In": "6 O at 2.17 Å [InO₆ octahedron]", "B": "3 O at 1.38 Å", "O": "1 B at 1.38 Å and 2 In at 2.17 Å"}, "shortest_distances_of_other_pairs_Å": {"In–In": 3.81}, "lowest_mixture_of_other_formulas": [{"formula": "B2O3", "space_group": "P3_121", "share_of_atoms": 0.5, "formation_energy_eV_per_atom": -2.544, "structure_is_from": "the Materials Project"}, {"formula": "In2O3", "space_group": "Ia-3", "share_of_atoms": 0.5, "formation_energy_eV_per_atom": -1.851, "structure_is_from": "the Materials Project"}], "energy_above_that_mixture_meV_per_atom": -90}, "measured": ["Measured at 296 K: a = 4.822 Å and c = 15.438 Å (Cox and Keszler, Acta Crystallographica C, 1994; COD 2010257). The relaxed volume is 1.3% larger. In the measured cell, the relaxed fractional coordinates put every atom within 0.01 Å of its measured place.", "The measured bulk modulus is 158 GPa, with its pressure derivative fixed at 4, at room temperature, by synchrotron x-ray diffraction, on a powder (Santamaría-Pérez et al., Journal of Physical Chemistry C, 2014).", "The measured refractive index is 1.752, for light polarised along c, in the long-wavelength limit, by minimum deviation in a prism, on a single crystal (Medenbach et al., Materials Research Bulletin, 2013).", "The measured refractive index is 1.849, for light polarised in the basal plane, in the long-wavelength limit, by minimum deviation in a prism, on a single crystal (Medenbach et al., Materials Research Bulletin, 2013).", "Measured: band gap 5.3 eV (calcite type, powder).", "Measured: band gap 5.4 eV (powder).", "Measured: volume 10.36 Å³/atom (296 K, diffraction)."], "structure": {"cell": {"a": 4.841, "c": 15.511}, "sites": [["In", "6b", 0, 0, 0], ["B", "6a", 0, 0, 0.25], ["O", "18e", 0.2844, 0, 0.25]], "relaxed_in": "r²SCAN", "before_relaxation": {"source": "a measured one from the Crystallography Open Database", "space_group": "R-3c", "cell": {"a": 4.822, "c": 15.438}, "sites": [["In", "6b", 0, 0, 0], ["B", "6a", 0, 0, 0.25], ["O", "18e", 0.2862, 0, 0.25]]}}, "repeats": [{"of": "relaxation and ground state", "report": ["VASP relaxed InBO₃ again in r²SCAN, from our DFT code's structure but with its own starting spins, with VASP's own PAW files and energies of the elements. Our DFT code's values are in brackets.", "It has space group R-3c, with a = 4.840 Å (4.841 Å), c = 15.514 Å (15.511 Å), and no atom shifted by more than 0.001 Å within the cell.", "Formation energy: −2.286 eV per atom (−2.287).", "Volume: 10.49 Å³ per atom (10.49).", "Gap: 3.57 eV (3.58)."], "run_times": {"this_calculation": ["The learned potential PET-OMat, finite-difference Hessian to precondition DFT's relaxation (10 atoms): 10 s on 4 vCPUs (AMD EPYC)."]}}], "notes_on_the_results": {"notes": ["Through its 6 O, In shares corners with 6 In (In–O–In 123°) and 6 B. Through its 3 O, B shares corners with 6 In.", "The formation energy is relative to tetragonal In, α-rhombohedral B and O₂ molecules.", "The relaxed crystal is itself among the listed phases, one from the Materials Project, and the Materials Project or the COD lists a sample in its space group.", "No moments survive from a start with parallel spins.", "The band gap is indirect, from the zone-boundary point k = (0, 0.5, 1) to Γ. The least direct gap lies at Γ. Here k is in the reciprocal axes of the conventional cell."]}, "run_times": {"relaxation_and_ground_state": ["Our DFT code, r²SCAN single point, 2 runs (10 atoms): 4 s (108 k-points, spin-polarised) and 7 s (432 k-points) on 4 vCPUs (Intel Xeon 6975P-C).", "Our DFT code, r²SCAN relaxation (10 atoms, 108 k-points, 4 steps): 4 s on 4 vCPUs (Intel Xeon 6975P-C).", "Our DFT code, r²SCAN single point with band energies, 2 runs (10 atoms, 108 k-points): 5 s (bands at 20 k-points) and 16 s (bands at 90 k-points) on 4 vCPUs (Intel Xeon).", "Together these used 2.4 vCPU-minutes."]}}